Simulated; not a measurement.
{"formula": "Ba3CaFe2O9", "space_group": "P6_3/mmc", "property": "altermagnetism and spin splitting", "method": {"name": "r²SCAN+U (U = 2.5 eV on Fe)", "program": "dft", "known_error": "Its classing of a given order agreed with a second analysis for all 137 antiferromagnets in our tests, so it is as sure as the calculated order and structure."}, "notes": ["The remaining notes are on the crystal's structure and ground state.", "In our tests on oxides, the gap in r²SCAN with a U missed measured ones by 0.5 eV on average, and was about as often too wide as too narrow.", "r²SCAN+U can choose the wrong magnetic order, or give one to a crystal that really has none."], "values": {"is_altermagnet": false, "largest_spin_moment_within_a_sphere_μB": 2.55, "best_other_order_less_best_altermagnet_meV_per_magnetic_atom": -8.7}, "structure": {"cell": {"a": 5.798, "c": 14.208}, "sites": [["Ba", "2b", 0, 0, 0.25], ["Ba", "4f", "1/3", "2/3", 0.092], ["Ca", "2a", 0, 0, 0], ["Fe", "4f", "1/3", "2/3", 0.6584], ["O", "6h", 0.5237, 0.0474, 0.25], ["O", "12k", 0.1821, 0.3642, 0.5918]], "relaxed_in": "r²SCAN+U (U = 2.5 eV on Fe)", "starting_structure": "a guess, made by putting other elements into another crystal's structure, and relaxing or resizing it with learned potentials"}, "ground_state": {"method": "r²SCAN+U", "program": "dft", "energy_above_hull_meV_per_atom": 0, "magnetic_order": "antiferromagnetic"}, "notes_on_the_results": {"notes": ["In the calculated order, spins are opposed in all of the Fe–Fe pairs at 2.60 Å. The real crystal's pattern can be another.", "It isn't an altermagnet, since an inversion takes one spin's atoms to the other's, which makes the two spins' bands the same at every k-point. Of the orders that were searched, the best altermagnet lies 8.7 meV per Fe higher. That compares the best order of each sort on the structure and k-points of the search's rougher runs, and so leaves out what each gains by relaxing."]}}